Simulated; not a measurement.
{"formula": "CsOH·2H2O", "space_group": "Pca2_1", "property": "surface energy and band edges", "of": {"face": "(1 1 0)", "termination": "2 H (out of OH2), with OH3 (out of O2H4) at 0.22 Å, half a plane of H at 0.40 Å, OH (out of O2H4) at 0.59 Å, O (out of OH2) at 0.87 Å and OH at 0.98 Å beneath it as cut"}, "method": {"name": "r²SCAN on a slab, with HSE06 for the band edges that are marked so", "program": "dft", "known_error": "In our tests on ten faces, ionisation energies were on average 0.4 eV off in HSE06 and 0.8 in r²SCAN, and up to 1.1 and 1.7 too low (MgO), and seven faces' affinities 0.3 and 0.4 eV off on average, and up to 0.9 and 1.2; the surface energy is untested."}, "notes": ["The band edges are the crystal's own, and leave out the face's states in the gap.", "The cut isn't flat, but goes round some atoms.", "The slab is bare and stoichiometric. A learned potential (PET-OMat) chose its cut and starting positions, from which r²SCAN relaxed it, with its middle held. A reconstruction may have been missed.", "The remaining notes are on the crystal's structure and ground state.", "The gap in r²SCAN is typically 20 to 30% too narrow, by our tests."], "caution": "Some of these results are doubtful; see the notes after them.", "values": {"surface_energy_J_per_m2": 0.25, "ionisation_energy_eV": 5.69, "electron_affinity_eV": 0.33, "ionisation_energy_hse06_eV": 6.51, "electron_affinity_hse06_eV": 0.08, "filled_surface_states_above_valence_top_eV": 0.54, "tensile_surface_stress_averaged_over_directions_N_per_m": 0.1, "outer_atoms_move_out_from_slab_middle_A": {"H": {"least": -0.21, "greatest": 0.33}}}, "structure": {"cell": {"a": 13.205, "b": 6.745, "c": 9.038}, "sites": [["Cs", "4a", 0.0797, 0.0623, 0], ["Cs", "4a", 0.154, 0.4028, 0.3882], ["O", "4a", 0.0093, 0.3114, 0.6728], ["O", "4a", 0.0597, 0.6843, 0.7395], ["O", "4a", 0.1255, 0.5251, 0.0047], ["O", "4a", 0.1448, 0.8955, 0.3614], ["O", "4a", 0.197, 0.1921, 0.6934], ["O", "4a", 0.2287, 0.8069, 0.6252], ["H", "4a", 0.0341, 0.7507, 0.2454], ["H", "4a", 0.0439, 0.5447, 0.7108], ["H", "4a", 0.0719, 0.5864, 0.0708], ["H", "4a", 0.108, 0.5795, 0.9071], ["H", "4a", 0.1267, 0.7213, 0.692], ["H", "4a", 0.1232, 0.2265, 0.686], ["H", "4a", 0.1777, 0.8663, 0.4588], ["H", "4a", 0.1962, 0.8669, 0.2844], ["H", "4a", 0.2051, 0.0529, 0.6644], ["H", "4a", 0.2246, 0.707, 0.0889]], "relaxed_in": "r²SCAN", "starting_structure": "a measured one from the Crystallography Open Database", "slab": {"atoms": 216, "thickness_A": 18.0, "surface_cell": {"a": 9.04, "b": 14.83, "gamma": 90.0}}}, "ground_state": {"method": "r²SCAN", "program": "dft", "energy_above_hull_meV_per_atom": 0, "magnetic_order": "none"}, "notes_on_the_results": {"notes": ["Relaxing forms new O–H bonds of 0.99 Å.", "It moves O atoms by up to 3.1 Å, so the values are of a face that has rearranged, and may no longer end as it was cut.", "The cut breaks 7.5 Cs–O (3.19 to 3.49 Å) bonds per nm², besides 7.5 Cs–O (3.56 to 3.67 Å) contacts and 11.9 H···O (1.57 to 1.95 Å) hydrogen bonds, for the two new faces together.", "Another cut of this face gives 0.25 J/m²."]}, "run_times": {"this_property": ["The learned potential PET-OMat, first guess at the structure, which DFT may not use (72 atoms): 16 s on 4 vCPUs (AMD EPYC).", "The learned potential PET-OMat, screening and relaxations of candidate slabs, 7 runs: from 7 s (at most 128 atoms) to 19 min (at most 200 atoms, 6 faces) on 16 vCPUs, summing to 59 min.", "r²SCAN single point, 18 runs: from 10 s (72 atoms, 18 k-points) to 3.6 min (216 atoms, 6 k-points, cell with vacuum) on 16 vCPUs, summing to 21 min.", "r²SCAN relaxation in a fixed cell, 9 runs (cell with vacuum): from 1.7 min (144 atoms, 4 k-points, 16 steps) to 5.1 min (216 atoms, 4 k-points, 10 steps) on 16 vCPUs, summing to 25 min.", "r²SCAN single point with band energies, 5 runs: from 21 s (72 atoms, 12 k-points, bands at 1 k-point) to 5.5 min (216 atoms, 6 k-points, bands at 12 k-points, cell with vacuum) on 16 vCPUs (Intel Xeon), summing to 18 min.", "r²SCAN single point with band energies (72 atoms, 8 k-points, bands at 1 k-point): 37 s on 4 vCPUs (Intel Xeon).", "HSE06 single point (72 atoms, 8 k-points): 52 s on 32 vCPUs (Intel Xeon).", "HSE06 single point, 4 runs (cell with vacuum): from 60 s (72 atoms, 4 k-points) to 3.8 min (144 atoms, 2 k-points) on 16 vCPUs (Intel Xeon), summing to 9.4 min.", "Together these used 36 vCPU-hours.", "These runs were for 6 cuts of its faces together."]}}